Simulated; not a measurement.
{"formula": "Ti6TaZn5", "space_group": "Immm", "property": "plasma frequency and Fermi velocity", "method": {"name": "r²SCAN", "program": "The DFT code and BoltzTraP2 26.3.1", "known_error": "In our tests on 28 metals, its plasma frequencies missed the measured ones by 13% in the median and were mostly too high, most of all in the magnets Fe and FeSn, at 1.7 and 2.6 times the measured."}, "notes": ["BoltzTraP2 interpolated the bands from 1171 irreducible k-points. The sums over the Fermi surface are at 300 K, without spin–orbit coupling, averaged over magnetic domains. The plasma frequency is Drude's, unscreened. All electrons are taken to have one mean free path λ, which isn't calculated. Correlations that make electrons heavier are left out.", "These are the figures of the magnetic order that is given, and can change much with that order."], "caution": "The crystal's structure or ground state is in some doubt; see the notes after the results.", "structure": {"cell": {"a": 4.491, "b": 6.244, "c": 13.455}, "sites": [["Ti", "4g", 0, 0.2527, 0], ["Ti", "8l", 0, 0.2503, 0.3327], ["Ta", "2b", 0, 0.5, 0.5], ["Zn", "2c", 0.5, 0.5, 0], ["Zn", "4i", 0, 0, 0.1614], ["Zn", "4j", 0.5, 0, 0.3332]], "relaxed_in": "r²SCAN", "starting_structure": "a calculated one from the Alexandria database"}, "values": {"plasma_frequency_eV": 1.78, "rms_fermi_velocity_1e5_m_per_s": 1.65, "resistivity_times_mean_free_path_1e-16_ohm_m2": 27.4, "lowest_plasma_frequency_eV": 1.7, "highest_plasma_frequency_eV": 1.83, "resistivity_times_mean_free_path_along_best_axis_1e-16_ohm_m2": 25.3, "resistivity_times_mean_free_path_along_worst_axis_1e-16_ohm_m2": 30.0}, "ground_state": {"method": "r²SCAN", "program": "dft", "energy_above_hull_meV_per_atom": 49, "magnetic_order": "antiferromagnetic"}, "notes_on_the_results": {"notes": ["The plasma frequency is 1.83 eV along b, 1.81 along c and 1.70 along a, with a root mean square of 1.78. On their own k-mesh, these sums have 0.70 states per eV and atom at the Fermi level.", "The resistivity times λ is 25.3 × 10⁻¹⁶ Ω m² along b, 27.4 along c and 30.0 along a, with a harmonic mean of 27.4.", "The remaining notes are on the crystal's structure and ground state.", "DFT often gives a metal weak moments that the real one lacks, so this one's may not be real.", "In its magnetic order, a distortion strains the crystal by up to 0.9% and shifts atoms by up to 0.05 Å, which is averaged out in the structure that is given."]}, "run_times": {"this_property": ["r²SCAN single point with band energies, 9 runs (24 atoms, 240 k-points, spin-polarised): from 98 s (bands at 164 k-points) to 3.7 min (bands at 320 k-points) on 16 vCPUs (AMD EPYC), summing to 26 min.", "BoltzTraP2, band interpolation and Boltzmann transport, 4 runs (24 atoms): from 7 s (24 bands, 69 irreducible k-points) to 14 s (26 bands, 1,171 irreducible k-points) on 4 vCPUs (AMD EPYC), summing to 38 s.", "Together these used 7.0 vCPU-hours."]}}